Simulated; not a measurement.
{"formula": "BaNi4Au8", "space_group": "I4/mmm", "property": "electric field gradients and quadrupole couplings", "method": {"name": "r²SCAN", "program": "dft", "known_error": "These runs use the DFT code's usual PAW data, as the ground state did."}, "notes": ["The gradients are for atoms at rest. Vzz is the tensor's principal value of largest size. A coupling is the size of eQVzz/h, for the isotope's tabulated quadrupole moment Q (Stone, IAEA, INDC(NDS)-0833, 2021). A site's number counts its element's sites in the structure's order.", "Spin–orbit coupling is left out, which can move the gradients at and beside Au. In our tests it moved some heavy elements' by next to nothing, and Bi's in Bi₂Se₃ by over half.", "The remaining notes are on the crystal's structure and ground state.", "r²SCAN can give a metal moments that are too large, or that the real one lacks, and can choose the wrong order."], "caution": "Some of these results are doubtful; see the notes after them.", "values": {"sites": {"Ba": {"Vzz_1e21_V_per_m2": null}, "Ni": {"Vzz_1e21_V_per_m2": null}, "Au1": {"Vzz_1e21_V_per_m2": 15.5, "asymmetry": 0.79, "Vzz_axis": "at right angles to c (towards a neighbouring Au)", "isotope": "197Au", "quadrupole_coupling_size_MHz": 205, "highest_NQR_line_MHz": 113}, "Au2": {"Vzz_1e21_V_per_m2": -19.6, "asymmetry": 0.17, "Vzz_axis": "at right angles to c", "isotope": "197Au", "quadrupole_coupling_size_MHz": 259, "highest_NQR_line_MHz": 130}}}, "structure": {"cell": {"a": 9.175, "c": 5.282}, "sites": [["Ba", "2a", 0, 0, 0], ["Ni", "8f", 0.25, 0.25, 0.25], ["Au", "8i", 0.3414, 0, 0], ["Au", "8j", 0.2737, 0.5, 0]], "relaxed_in": "r²SCAN", "starting_structure": "a guess, made by putting other elements into a known structure and scaling its cell"}, "ground_state": {"method": "r²SCAN", "program": "dft", "energy_above_hull_meV_per_atom": 114, "magnetic_order": "antiferromagnetic", "kind_of_order_is_decided_in_this_method": false}, "notes_on_the_results": {"notes": ["In 10²¹ V/m², Vzz comes out as −0.3 (asymmetry 0.89) at Ba and −8.93 (asymmetry 0.52) at Ni. That isn't given as a value, since it changes much with the k-points.", "By Löwdin's projections in the DFT code, Au1's d orbitals hold 9.75 electrons, and dxy + dx²−y² − (dxz + dyz)/2 − dz² is −0.01, with z along the axis of Vzz; Au2's d orbitals hold 9.72 electrons, and dxy + dx²−y² − (dxz + dyz)/2 − dz² is +0.03, with z along the axis of Vzz. These counts move charge from anions to cations, so they compare only between sites with like neighbours, and to about 0.03 electron. A positive imbalance makes Vzz more positive, but uneven p orbitals, which aren't counted, often outweigh it.", "The gradient at Au1 and Au2 is less sure than the known error says. Those of linear gold(I) were 11 to 38% too small, and those of square-planar gold(III) up to 1.9 mm/s off, most of all where the measured one is near zero.", "The gradients are those of the magnetic state, whose order, uneven filling of the orbitals or slight distortion can give a site a gradient or an asymmetry that the structure's symmetry forbids. Where it makes a site's atoms differ, the largest is given. Vzz runs from +14.5 to +15.5 at Au1 and from −19.6 to −18.2 at Au2. An NQR line leaves out the hyperfine field of that order, which would split it.", "Where the asymmetry is near 1, Vzz's sign and axis say little.", "The remaining notes are on the crystal's structure and ground state.", "The magnetic order is undecided, since the lowest states are too close to rank with confidence."]}, "run_times": {"this_property": ["r²SCAN single point with electric field gradients (26 atoms, 224 k-points, spin-polarised): 4.9 min on 16 vCPUs (Intel Xeon).", "r²SCAN single point with electric field gradients on a coarser k-mesh as a check (26 atoms, 128 k-points, spin-polarised): 3.5 min on 16 vCPUs (Intel Xeon).", "r²SCAN single point, with its SCF unconverged (26 atoms, 192 k-points, spin-polarised): 6.4 min on 16 vCPUs (Intel Xeon).", "r²SCAN single point (26 atoms, 192 k-points, spin-polarised): 12 min on 32 vCPUs (Intel Xeon).", "Together these used 10 vCPU-hours."]}}